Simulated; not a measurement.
{"formula": "ZrMoGa", "space_group": "Imma", "property": "orbital make-up of the electronic states", "method": {"name": "r²SCAN, with Löwdin's projections of the states", "program": "our DFT code", "known_error": "In our tests on 61 crystals, our DFT code and VASP agreed within 0.05 eV on a centre and 1 point on a share nine times in ten, but another choice of orbitals often changes a share by 10 to 60% of itself, and typically moves a centre by 0.1 eV, or by 0.3 for an early metal's d and 0.7 for a metal's p."}, "notes": ["Our DFT code projects the states on free atoms' orbitals, made orthogonal by Löwdin's method, and our own script averages over energy, so counts and shares are approximate.", "A shell's centre is the mean energy of the middle 80% of its filled states, over all its element's atoms, and its marks are the means around their 10% and 90% points. Its count includes its share of the bonds, so a formally empty shell has one too.", "Energies are from the Fermi level, and states are counted down to −17 eV. A shell may have gaps between its marks, so its centre is a mean and needn't be a level. Weight in a distant band can pull a mark far out, and the centre too.", "Densities of states are of both spins, and are converged to about 5%, except beside narrow peaks and in dips. Those at the Fermi level are averaged over about 0.1 eV, so beside a steep edge they take in its tail.", "The rest of the states lies in shells that aren't named, such as most elements' outer s, or in no orbital, as between the atoms. Most metals' empty p shells aren't projected on, so their neighbours' counts and shares take in part of that weight."], "structure": {"cell": {"a": 5.227, "b": 5.364, "c": 7.523}, "sites": [["Zr", "4e", 0, 0.25, 0.6173], ["Mo", "4c", 0.25, 0.25, 0.25], ["Ga", "4a", 0, 0, 0]], "relaxed_in": "r²SCAN", "starting_structure": "a calculated one from the Alexandria database"}, "values": {"filled_shells": {"Zr 4d": {"electrons_per_atom": 2.9, "centre_eV": -1.76, "lower_mark_eV": -4.5, "upper_mark_eV": -0.3}, "Mo 4d": {"electrons_per_atom": 5.3, "centre_eV": -2.21, "lower_mark_eV": -4.3, "upper_mark_eV": -0.7}, "Ga 4s": {"electrons_per_atom": 1.0, "centre_eV": -7.17, "lower_mark_eV": -9.0, "upper_mark_eV": -3.3}, "Ga 4p": {"electrons_per_atom": 2.3, "centre_eV": -3.03, "lower_mark_eV": -6.4, "upper_mark_eV": -1.1}}, "states_at_the_fermi_level_per_eV_per_atom": 0.73, "mean_states_per_eV_per_atom_in_ranges_from_the_fermi_level": {"−1.5 to 0 eV": 0.81, "−0.3 to 0 eV": 0.68, "0 to 0.3 eV": 0.75, "0 to 1.5 eV": 0.7}, "shares_at_the_fermi_level_percent": {"Zr 4d": 51, "Mo 4d": 33, "Ga 4p": 7, "Ga 4s": 1, "the rest": 9}, "states_at_the_fermi_level_per_eV_per_atom_of_its_element": {"Zr 4d": 1.11, "Mo 4d": 0.72, "Ga 4s": 0.013, "Ga 4p": 0.15}}, "ground_state": {"method": "r²SCAN", "program": "our DFT code", "energy_above_hull_meV_per_atom": 89, "magnetic_order": "none"}, "notes_on_the_results": {"notes": ["Within 1.5 eV of the Fermi level the density of states, per eV and atom and averaged over about 0.1 eV, is highest (1.30) at the lower end of that range. Within 1.5 eV of the Fermi level it is lowest (0.55) at −0.90 eV."]}, "run_times": {"this_property": ["Our DFT code, r²SCAN single point with density of states (6 atoms, 10×10×10 k-mesh, 18×18×18 k-mesh for the density of states): 25 s on 16 vCPUs (AMD EPYC)."]}}